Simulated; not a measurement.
{"formula": "K3Pd3P2", "space_group": "R-3m", "property": "orbital make-up of the electronic states", "method": {"name": "r²SCAN, with Löwdin's projections of the states", "program": "our DFT code", "known_error": "In our tests on 61 crystals, our DFT code and VASP agreed within 0.05 eV on a centre and 1 point on a share nine times in ten, but another choice of orbitals often changes a share by 10 to 60% of itself, and typically moves a centre by 0.1 eV, or by 0.3 for an early metal's d and 0.7 for a metal's p."}, "notes": ["Our DFT code projects the states on free atoms' orbitals, made orthogonal by Löwdin's method, and our own script averages over energy, so counts and shares are approximate.", "A shell's centre is the mean energy of the middle 80% of its filled states, over all its element's atoms, and its marks are the means around their 10% and 90% points. Its count includes its share of the bonds, so a formally empty shell has one too.", "Energies are from the Fermi level, and states are counted down to −12 eV, or −17 for K 3p and P 3p. A shell may have gaps between its marks, so its centre is a mean and needn't be a level. Weight in a distant band can pull a mark far out, and the centre too.", "Densities of states are of both spins, and are converged to about 5%, except beside narrow peaks and in dips. Those at the Fermi level are averaged over about 0.1 eV, so beside a steep edge they take in its tail.", "The empty d shell of K isn't projected on, though those of Ca, Sr and Ba are. So the other atoms' figures take in part of that weight, and can read up to about a fifth higher than they would beside one of those three.", "The rest of the states lies in shells that aren't named, such as most elements' outer s, or in no orbital, as between the atoms. Most metals' empty p shells aren't projected on, so their neighbours' counts and shares take in part of that weight."], "structure": {"cell": {"a": 5.705, "c": 20.215}, "sites": [["K", "3a", 0, 0, 0], ["K", "6c", 0, 0, 0.4119], ["Pd", "9d", 0.5, 0, 0.5], ["P", "6c", 0, 0, 0.2488]], "relaxed_in": "r²SCAN", "starting_structure": "a calculated one, made by putting other elements into a structure from the Materials Project or the Crystallography Open Database and relaxing it with the learned potential PET-OMat"}, "values": {"filled_shells": {"K 3p": {"electrons_per_atom": 6.0, "centre_eV": -14.51, "lower_mark_eV": -15.1, "upper_mark_eV": -14.2}, "Pd 4d": {"electrons_per_atom": 9.3, "centre_eV": -2.69, "lower_mark_eV": -4.5, "upper_mark_eV": -1.3}, "P 3p": {"electrons_per_atom": 4.0, "centre_eV": -2.4, "lower_mark_eV": -4.7, "upper_mark_eV": -0.4}}, "states_at_the_fermi_level_per_eV_per_atom": 0.47, "mean_states_per_eV_per_atom_in_ranges_from_the_fermi_level": {"−1.5 to 0 eV": 0.62, "−0.3 to 0 eV": 0.36, "0 to 0.3 eV": 0.48, "0 to 1.5 eV": 0.25}, "shares_at_the_fermi_level_percent": {"P 3p": 55, "Pd 4d": 33, "the rest": 12}, "states_at_the_fermi_level_per_eV_per_atom_of_its_element": {"Pd 4d": 0.41, "P 3p": 1.04}}, "ground_state": {"method": "r²SCAN", "program": "our DFT code", "energy_above_hull_meV_per_atom": 0, "magnetic_order": "none"}, "notes_on_the_results": {"notes": ["Within 1.5 eV of the Fermi level the density of states, per eV and atom and averaged over about 0.1 eV, is highest (1.24) at −0.55 eV. It stays above half of that from −0.78 to −0.43 eV. Within 1.5 eV of the Fermi level it is lowest (0.000) at the upper end of that range."]}, "run_times": {"this_property": ["Our DFT code, r²SCAN single point with density of states (8 atoms, 8×8×8 k-mesh, 14×14×14 k-mesh for the density of states): 33 s on 16 vCPUs (Intel Xeon)."]}}